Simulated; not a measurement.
{"formula": "RbLaS2", "space_group": "R-3m", "property": "orbital make-up of the electronic states", "method": {"name": "r²SCAN+rVV10, with Löwdin's projections of the states", "program": "our DFT code", "known_error": "In our tests on 61 crystals, our DFT code and VASP agreed within 0.05 eV on a centre and 1 point on a share nine times in ten, but another choice of orbitals often changes a share by 10 to 60% of itself, and typically moves a centre by 0.1 eV, or by 0.3 for an early metal's d and 0.7 for a metal's p."}, "notes": ["Our DFT code projects the states on free atoms' orbitals, made orthogonal by Löwdin's method, and our own script averages over energy, so counts and shares are approximate.", "A shell's centre is the mean energy of the middle 80% of its filled states, over all its element's atoms, and its marks are the means around their 10% and 90% points. Its count includes its share of the bonds, so a formally empty shell has one too.", "Energies are from the valence-band top, and states are counted down to −12 eV, or −17 for Rb 4p, La 5d and S 3p. A shell may have gaps between its marks, so its centre is a mean and needn't be a level. Weight in a distant band can pull a mark far out, and the centre too.", "The shares of the highest filled and the lowest empty state are means over any states that are degenerate with them. Those within 0.3 eV can differ, since a flatter band nearby can outweigh that state.", "The rest of the states lies in shells that aren't named, such as most elements' outer s, or in no orbital, as between the atoms. Most metals' empty p shells aren't projected on, so their neighbours' counts and shares take in part of that weight.", "The d shell of La is wide enough to take in part of the neighbours' states, so its weight in the filled states can be too high.", "The f shell of La is empty in the free atom, so its count is mixed in from other states, and its weight in the filled states depends much on the projection.", "r²SCAN puts the empty f levels of La too low, so their share of the lowest empty states can be too high.", "These states are calculated without spin–orbit coupling, which would split Rb 4p.", "The remaining notes are on the crystal's structure and ground state.", "The gap in r²SCAN+rVV10 is typically 20 to 30% too narrow, by our tests."], "values": {"filled_shells": {"Rb 4p": {"electrons_per_atom": 6.0, "centre_eV": -9.72, "lower_mark_eV": -10.3, "upper_mark_eV": -9.5}, "La 5d": {"electrons_per_atom": 1.7, "centre_eV": null, "lower_mark_eV": null, "upper_mark_eV": -0.7}, "La 4f": {"electrons_per_atom": 0.2, "centre_eV": -0.5, "lower_mark_eV": -3.5, "upper_mark_eV": -0.1}, "S 3p": {"electrons_per_atom": 4.9, "centre_eV": -0.91, "lower_mark_eV": -1.7, "upper_mark_eV": -0.2}}, "shares_within_0.3_eV_of_the_valence_band_top_percent": {"S 3p": 90, "La 4f": 4, "La 5d": 2, "the rest": 4}, "shares_within_0.3_eV_of_the_conduction_band_bottom_percent": {"La 5d": 69, "S 3p": 7, "La 4f": 4, "the rest": 20}, "shares_of_the_highest_filled_state_percent": {"S 3p": 91, "La 4f": 7, "the rest": 2}, "shares_of_the_lowest_empty_state_percent": {"La 5d": 72, "S 3p": 7, "the rest": 21}}, "structure": {"cell": {"a": 4.296, "c": 22.793}, "sites": [["Rb", "3a", 0, 0, 0], ["La", "3b", 0, 0, 0.5], ["S", "6c", 0, 0, 0.2337]], "relaxed_in": "r²SCAN+rVV10", "starting_structure": "a measured one from the Crystallography Open Database"}, "ground_state": {"method": "r²SCAN+rVV10", "program": "our DFT code", "energy_above_hull_meV_per_atom": 0, "magnetic_order": "none"}, "notes_on_the_results": {"notes": ["Part of La 5d lies far down, among the s bands, which pull its lower mark down to −10.6 eV, and can pull its centre too, which comes out at −2.32 eV, so neither is given as a value.", "The highest energy at which Rb 4p holds most of the states is −9.21 eV, and the next band begins 7.00 eV above that."]}, "run_times": {"this_property": ["Our DFT code, r²SCAN+rVV10 single point with density of states (4 atoms, 7×7×7 k-mesh, 15×15×15 k-mesh for the density of states): 9 s on 16 vCPUs (AMD EPYC)."]}}